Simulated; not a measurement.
{"formula": "Cs2AuF4", "space_group": "P4/mmm", "property": "band gap", "method": {"name": "HSE06, without phonons or spin–orbit coupling, but for the values that name the coupling", "program": "dft", "known_error": "We have no test on such magnets, and in our tests on 44 magnetic insulators of 3d metals HSE06 missed the measured gap by 0.7 eV on average."}, "notes": ["Whether the gap is direct is judged in the zone of the magnetic cell, which is twice as large as the crystal's primitive cell and folds its bands.", "That is with the moments along c, and is only an estimate, since a magnet's band edges may be other states in the two methods.", "The remaining notes are on the crystal's structure and ground state.", "r²SCAN can choose the wrong magnetic order, or give one to a crystal that really has none."], "caution": "The crystal's structure or ground state is in some doubt; see the notes after the results.", "structure": {"cell": {"a": 6.752, "c": 3.904}, "sites": [["Cs", "2e", 0, 0.5, 0.5], ["Au", "1a", 0, 0, 0], ["F", "4j", 0.2191, 0.2191, 0]], "relaxed_in": "r²SCAN", "starting_structure": "a calculated one from the Alexandria database"}, "values": {"band_gap_eV": 2.9, "gap_type": "indirect", "least_direct_gap_eV": 2.94, "band_gap_with_spin_orbit_eV": 2.83, "sizes_of_the_largest_moments_within_atomic_spheres_μB": {"Au": 0.57, "F": 0.1}}, "ground_state": {"method": "r²SCAN", "program": "dft", "energy_above_hull_meV_per_atom": 39, "band_gap_eV": 1.41, "band_gap_with_spin_orbit_eV": 1.34, "magnetic_order": "antiferromagnetic"}, "notes_on_the_results": {"notes": ["The gap with spin–orbit coupling is HSE06's, less the 0.07 eV that the coupling takes from the gap in r²SCAN on this structure.", "The remaining notes are on the crystal's structure and ground state.", "Learned potentials relaxed some other structures of this formula and put them higher, and DFT didn't calculate them, so one may still be lower."]}, "run_times": {"this_property": ["HSE06 single point with band energies (14 atoms, 3×3×3 k-mesh, bands at 6 k-points, spin-polarised): 35 s on 16 vCPUs (Intel Xeon)."]}}